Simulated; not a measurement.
{"formula": "MnCu6Ga", "space_group": "P-6m2", "property": "orbital make-up of the electronic states", "method": {"name": "r²SCAN, with Löwdin's projections of the states", "program": "our DFT code", "known_error": "In our tests on 61 crystals, our DFT code and VASP agreed within 0.05 eV on a centre and 1 point on a share nine times in ten, but another choice of orbitals often changes a share by 10 to 60% of itself, and typically moves a centre by 0.1 eV, or by 0.3 for an early metal's d and 0.7 for a metal's p."}, "notes": ["Our DFT code projects the states on free atoms' orbitals, made orthogonal by Löwdin's method, and our own script averages over energy, so counts and shares are approximate.", "A shell's centre is the mean energy of the middle 80% of its filled states, over all its element's atoms, and its marks are the means around their 10% and 90% points. Its count includes its share of the bonds, so a formally empty shell has one too.", "Energies are from the Fermi level, and states are counted down to −12 eV, or −17 for Ga 4s and Ga 4p. A shell may have gaps between its marks, so its centre is a mean and needn't be a level. Weight in a distant band can pull a mark far out, and the centre too.", "Densities of states are of both spins, and are converged to about 5%, except beside narrow peaks and in dips. Those at the Fermi level are averaged over about 0.1 eV, so beside a steep edge they take in its tail.", "The remaining notes are on the crystal's structure and ground state.", "r²SCAN can give a metal moments that are too large, or that the real one lacks, and can choose the wrong order."], "caution": "Some of these results are doubtful; see the notes after them.", "values": {"filled_shells": {"Mn 3d": {"electrons_per_atom": 5.5, "centre_eV": -3.5, "lower_mark_eV": -5.3, "upper_mark_eV": -1.6}, "Cu 3d": {"electrons_per_atom": 9.8, "centre_eV": -3.39, "lower_mark_eV": -4.8, "upper_mark_eV": -2.2}, "Ga 4s": {"electrons_per_atom": 1.3, "centre_eV": -7.4, "lower_mark_eV": -9.9, "upper_mark_eV": -1.7}, "Ga 4p": {"electrons_per_atom": 3.0, "centre_eV": -4.1, "lower_mark_eV": -7.2, "upper_mark_eV": -0.7}}, "states_at_the_fermi_level_per_eV_per_atom": 0.29, "mean_states_per_eV_per_atom_in_ranges_from_the_fermi_level": {"−1.5 to 0 eV": 0.33, "−0.3 to 0 eV": 0.29, "0 to 0.3 eV": 0.32, "0 to 1.5 eV": 0.41}, "shares_at_the_fermi_level_percent": {"Cu 3d": 19, "Mn 3d": 16, "Ga 4p": 13, "Ga 4s": 4, "the rest": 49}, "states_at_the_fermi_level_per_eV_per_atom_of_its_element": {"Mn 3d": 0.37, "Cu 3d": 0.076, "Ga 4s": 0.085, "Ga 4p": 0.29}}, "structure": {"cell": {"a": 5.166, "c": 4.234}, "sites": [["Mn", "1a", 0, 0, 0], ["Cu", "3j", 0.5019, 0.4981, 0], ["Cu", "3k", 0.8311, 0.1689, 0.5], ["Ga", "1d", "1/3", "2/3", 0.5]], "relaxed_in": "r²SCAN", "starting_structure": "a calculated one from the Alexandria database"}, "ground_state": {"method": "r²SCAN", "program": "our DFT code", "energy_above_hull_meV_per_atom": 48, "magnetic_order": "antiferromagnetic"}, "notes_on_the_results": {"notes": ["Within 1.5 eV of the Fermi level the density of states, per eV and atom and averaged over about 0.1 eV, is highest (0.57) at +1.35 eV. Within 1.5 eV of the Fermi level it is lowest (0.29) at −0.10 eV.", "The rest of the states lies in shells that aren't named, such as most elements' outer s, or in no orbital, as between the atoms. At the Fermi level it is so large that the named shells are a poor description. Most metals' empty p shells aren't projected on, so their neighbours' counts and shares take in part of that weight.", "The remaining notes are on the crystal's structure and ground state.", "A non-collinear magnetic order, of which none was calculated, is likely to be lower.", "In its magnetic order, a distortion strains the crystal by up to 0.4% and shifts atoms by up to 0.01 Å, which is averaged out in the structure that is given."]}, "run_times": {"this_property": ["Our DFT code, r²SCAN single point with density of states (16 atoms, 8×8×8 k-mesh, 15×15×15 k-mesh for the density of states, spin-polarised): 3.1 min on 16 vCPUs (AMD EPYC)."]}}